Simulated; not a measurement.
{"formula": "BaAgSi", "space_group": "P2_13", "property": "relaxed structure and formation energy", "method": {"name": "r²SCAN", "program": "dft", "known_error": "On alloys and other crystals with few anions or none in our tests, it missed measured formation enthalpies by 0.05 eV per atom and volumes by 1.5% on average. Its competing phases and elements may have used any of our builds. Put on one zero, their energies agreed within 0.13 meV per atom in nine of ten, but about one magnetic run in fifty ended in another state."}, "notes": ["The hull is built from a list of measured and predicted phases of these elements, in the same method. Most of those were relaxed by a learned potential and then loosely by DFT, which in a few left the potential's cell as it was.", "In our tests the cohesive energies of 22 transition metals missed by 0.4 eV per atom on average, and a compound carries its elements' errors in proportion.", "The states at the Fermi level are averaged over about 0.1 eV.", "The formation energy is relative to bcc Ba, fcc Ag and diamond Si."], "structure": {"cell": {"a": 6.908}, "sites": [["Ba", "4a", 0.1097, 0.1097, 0.1097], ["Ag", "4a", 0.401, 0.401, 0.401], ["Si", "4a", 0.8283, 0.8283, 0.8283]], "relaxed_in": "r²SCAN", "before_relaxation": {"source": "a guess, made by putting other elements into a known structure and scaling its cell", "space_group": "P2_13", "cell": {"a": 6.951}, "sites": [["Ba", "4a", 0.1217, 0.1217, 0.1217], ["Ag", "4a", 0.3993, 0.3993, 0.3993], ["Si", "4a", 0.8398, 0.8398, 0.8398]]}}, "values": {"formation_energy_eV_per_atom": -0.352, "energy_above_hull_meV_per_atom": 90, "cohesive_energy_eV_per_atom": 3.54, "band_gap_eV": 0.0, "states_at_fermi_level_per_eV_per_atom": 0.36, "unenhanced_sommerfeld_coefficient_mJ_per_K2_per_mol_of_atoms": 0.85, "density_g_per_cm3": 5.51, "volume_Å3_per_atom": 27.47, "magnetic_order": "none", "dimensions_of_bonding": 3, "is_polar": false, "nearest_neighbours_Å": {"Ag–Si": 2.5, "Ba–Si": 3.37}, "neighbours": {"Ba": "4 Si (1 at 3.37 and 3 at 3.41 Å), 7 Ag (1 at 3.49, 3 at 3.68 and 3 at 3.81 Å) and 6 Ba at 4.24 Å [3 more Si at 4.19 Å]", "Ag": "3 Si at 2.50 Å and 7 Ba (1 at 3.49, 3 at 3.68 and 3 at 3.81 Å)", "Si": "3 Ag at 2.50 Å and 4 Ba (1 at 3.37 and 3 at 3.41 Å)"}, "lowest_mixture_of_other_formulas": [{"formula": "Ba2AgSi3", "space_group": "Fddd", "share_of_atoms": 0.667, "formation_energy_eV_per_atom": -0.518, "structure_is_from": "the Materials Project"}, {"formula": "BaAg2", "space_group": "P6/mmm", "share_of_atoms": 0.333, "formation_energy_eV_per_atom": -0.291, "structure_is_from": "the Materials Project"}], "energy_above_that_mixture_meV_per_atom": 90}, "notes_on_the_results": {"notes": ["DFT reaches this structure both by itself and after a learned potential has taken the relaxation's first steps. No distortion of lower symmetry was looked for, except any that an order of spins or orbitals brings, so the crystal may be unstable against one.", "The BaAg₂ in the mixture lies 7 meV per atom below a measured form, which is in space group Imma (COD 2009180).", "Another structure of this formula, one built by analogy with a form of BaAuSi, in space group P-6m2, lies 25 meV per atom above the crystal.", "No lower state came from starting with parallel or opposed spins."]}, "run_times": {"relaxation_and_ground_state": ["The learned potential PET-MAD, first guess at the structure, which DFT may not use (12 atoms): 10 s on 4 vCPUs (AMD EPYC).", "r²SCAN single point, 9 runs (12 atoms): from 10 s (5×5×5 k-mesh, light settings) to 22 s (5×5×5 k-mesh, spin-polarised, light settings) on 4 vCPUs (AMD EPYC), summing to 2.4 min.", "r²SCAN single point, 5 runs (spin-polarised, light settings): from 12 s (12 atoms, 5×5×5 k-mesh) to 47 s (24 atoms, 64 k-points) on 16 vCPUs (AMD EPYC), summing to 2.3 min.", "r²SCAN relaxation (12 atoms, 128 k-points, 4 steps): 10 s on 16 vCPUs (AMD EPYC).", "r²SCAN relaxation (12 atoms, 54 k-points, 4 steps): 17 s on 4 vCPUs (AMD EPYC).", "r²SCAN single point with band energies (12 atoms, 128 k-points, bands at 58 k-points): 13 s on 16 vCPUs (AMD EPYC).", "Together these used 54 vCPU-minutes."]}}